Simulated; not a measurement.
{"fragment": "Mo", "formula": "Mo", "covered_by": "F*, 15 in the cell, or 12.1 a nm²", "face": "tetragonal MoSi₂(112)", "about": "Part of a network of reactions for the thermal atomic layer deposition of MoSi2 on itself. The slab was cut from the crystal at rev-vdW-DF2's lattice (a = 3.215, c = 7.867 Å), and is 8.3 Å thick, with its lowest 57% of atoms held and Si outermost. In rev-vdW-DF2 it had the lowest surface energy of 19 endings of 9 low-index faces that aren't polar, each in its smallest cell, at chemical potentials midway between those of the film's equilibria with its two neighbouring solids. In rev-vdW-DF2's tests of this slab with Cl, CO and an adatom, a finer k-mesh than the energies' moved an energy of adsorption by up to 0.02 eV (1.8%), a wider cell (where the site was the same) by 0.03 eV (2.3%), and more held layers by 0.09 eV (7.4%), where the percentages are of those energies' mean size. Its outer atoms shift off their symmetric places, in patterns that lie within 0.02 eV a cell of one another. The film is taken to be this form of the crystal, though it may grow in another, or be amorphous.", "method": "Plane-wave PAW DFT in our DFT code. rev-vdW-DF2 made the structures and vibrations, from starts that learned potentials proposed, and r²SCAN+rVV10, optB88-vdW and RPBE are single points on those structures. optB88-vdW is close kin to rev-vdW-DF2, so their agreement shows little. RPBE has no dispersion, so it binds large fragments too weakly, to the slab and to each other. A star marks what is adsorbed. Energies are electronic, with no zero-point energy unless they say so. PET-MAD ran with D3 dispersion. The slab is Mo24Si60, with its lowest 48 atoms held, in a cell of 1.24 nm² by 25 Å, with a dipole correction. Its k-mesh is 2×2 shifted for structures and 3×3 for energies, which are extrapolated from a Gaussian smearing of 0.2 eV. Each energy had a search for lower electronic states. rev-vdW-DF2's also tested for a magnet, and the other methods have spin only where it found one. In a bond or a structure the slab's atoms are marked (s) and the layer's (l), and z is from the slab's highest atom under the layer alone. Atoms count as bonded within 1.22 times the sum of their covalent radii plus 0.1 Å, and hollows of different stacking aren't told apart. Wavenumbers are with the slab held still, so by the reduced mass the stretch of a bond to one of its atoms is too low, by up to about half where that atom is much the lighter. The layer is held still too, so the stretch of a heavy atom's bond to one of its light atoms can be several times too low. The layer's copies are spectators, and whatever the equation names is added to them. Every structure has that same count, which stay whole on the slab but are arranged anew, and its energy is taken against the layer alone, as its own search arranged it, which needn't be the lowest way. What is added can squeeze the spectators into the rest of a small cell, which can cost more than on a wide face at this coverage. Only a metal atom that is added, bare or in a complex, may bond to spectators, and not if one of its ligands is their like. Any other bond to one counts as another species, and so as another step. Whether such a layer would form, or last at a process's temperature, isn't tested here.", "the_layer_alone_in_rev-vdW-DF2": {"copies_by_their_bonds": {"F to 1 Si": 11, "F to 1 Mo and 1 Si": 4}, "it_rebuilds_the_face": "It moves atoms of the slab by up to about 1.6 Å."}, "known_errors": ["Against 9 binding energies of H, O and small molecules on Ru, Rh and Ir, derived from measurements, the mean absolute error was 0.33 eV (29% of the mean size) in rev-vdW-DF2, 0.49 (43%) in r²SCAN+rVV10, 0.33 (29%) in optB88-vdW and 0.29 (25%) in RPBE. In rev-vdW-DF2, all of them were too strong. RPBE's error is mostly that of NH₃ and two alkanes, which it binds too weakly or not at all. In rev-vdW-DF2, 7 differences between them of over 0.2 eV (0.61 on average) were 25% off, and 100% had the right sign. So rev-vdW-DF2 missed our pass mark (0.2 eV and 25%, with differences under 50% off and 85% right in sign). Trends between faces are barely tested. No measured case had a halogen, a precursor or a large ligand, or was on Mo or a compound.", "That check is of clean faces. Among spectators only two values were checked, water's binding among O on Ru and CO's barrier to burning among O on Rh (with 0.44 of a layer, against the measured 0.5), and the mean absolute error was 0.18 eV (20% of the mean size) in rev-vdW-DF2, 0.33 (37%) in r²SCAN+rVV10, 0.18 (21%) in optB88-vdW and 0.27 (30%) in RPBE. These are too few for a pass.", "A lower arrangement may exist. A fragment that is no step's reactant has seldom had such a start.", "Of 161 random states and tops on covered faces, a search twice as long from another seed found one lower by over 0.1 eV for 29 (18%), by 1.12 eV at most, and only a higher one for 25. It found one for 1 of the 2 that had none.", "In 14 random cases with no spin in the narrower cells, VASP's r²SCAN+rVV10 gave the saddles' heights over their two ends within 0.008 eV of this program's on average (1.0% of their mean size), and 0.04 eV at worst."], "search": "The learned potential PET-MAD relaxed 62 starts, and then 32 changes to the lowest. Some were set aside, as a spectator rose out of contact with the slab (18 starts); one of the slab's atoms left its site (4 starts). Another learned potential relaxed the lowest again. DFT relaxed 5 of the proposed structures.", "reaction": "Mo(solid) → Mo*", "its_energy_eV": {"covered": {"rev-vdW-DF2": 1.01, "r²SCAN+rVV10": 0.8, "optB88-vdW": 1.07, "RPBE": 1.09, "range": "0.29 eV, 29% of their mean size (0.27 eV without RPBE)", "signs": "agree"}, "clean": {"rev-vdW-DF2": 0.7, "r²SCAN+rVV10": 0.64, "optB88-vdW": 0.71, "RPBE": 0.48}}, "rise_from_the_clean_face_eV": {"rev-vdW-DF2": 0.31, "r²SCAN+rVV10": 0.16, "optB88-vdW": 0.36, "RPBE": 0.61, "range": "0.45 eV, 125% of their mean size (0.20 eV without RPBE)", "signs": "agree"}, "in_rev-vdW-DF2": {"bonded": "Mo to 4 Mo and 6 Si; Mo to a spectator's F (×2)", "bonded_on_the_clean_face": "Mo to 2 Mo and 5 Si", "bonds_to_the_slab_Å": {"Mo1–Mo(s)": [2.45, 2.94, 3.33, 3.38], "Mo1–Si(s)": [2.51, 2.56, 2.74, 2.98, 3.08, 3.16]}, "bader_charge_e": 0.61, "work_function_eV": {"the_layer_alone": 6.56, "with_it": 6.24}, "wavenumbers_cm-1": "136 179 193", "to_the_nearest_spectators_Å": ["Mo1–F(l) 2.29", "Mo1–F(l) 2.30", "Mo1–F(l) 3.43"], "structure_Å": "Mo1 0.00 0.00 -1.33; Mo(s) 0.10 -0.83 -4.14; Si(s) -0.72 1.59 -3.44; Si(s) 1.78 0.72 -2.94; Mo(s) 0.88 -3.12 -2.09; Mo(s) 0.87 3.16 -2.14; Mo(s) -2.28 -0.04 -2.23; Si(s) -1.08 -2.21 -0.62; Si(s) 2.57 1.81 -0.96; Si(s) -0.92 2.69 -0.44; Si(s) 1.95 -2.03 -0.09; F(l) 1.07 -0.74 0.55; F(l) -0.70 1.26 0.46; F(l) 2.38 1.52 0.62"}, "doubts": ["Some of these results are doubtful; see the notes after them."], "notes_on_the_results": {"doubts": ["Mo*, with the layer, moves an atom of the slab by about 1.98 Å, so it doesn't simply lie on the face as that was cut.", "Mo* has an atom of Mo sunk below the slab's outer ones. Sites under a face weren't sought, so another face's or fragment's may have been missed."]}, "run_times": ["a search for a fragment's layers with the learned potential PET-MAD (113 atoms): 2,383 s on 16 vCPUs (AMD EPYC).", "anneals by molecular dynamics, and relaxations with a learned potential, and not DFT (99 atoms): 101 s on one shared H100.", "relaxations with a learned potential, and not DFT, 2 runs (99 to 100 atoms): 2 to 3 s each on one shared H100.", "rev-vdW-DF2 relaxation of a slab in our DFT code, 10 runs (99 to 100 atoms): 66 to 427 s each on 16 vCPUs (AMD EPYC, Intel Xeon).", "rev-vdW-DF2 single point on a slab in our DFT code, with a search for lower electronic states, 4 runs (99 to 100 atoms): 22 to 246 s each on 16 vCPUs (AMD EPYC).", "a search for a fragment's poses with the learned potential PET-MAD (85 atoms): 73 s on 16 vCPUs (AMD EPYC).", "a search for a fragment's poses among spectators with the learned potential PET-MAD (100 atoms): 688 s on 16 vCPUs (Intel Xeon).", "r²SCAN+rVV10 single point on a slab in our DFT code, with a search for lower electronic states, 2 runs (99 to 100 atoms): 97 to 116 s each on 16 vCPUs (AMD EPYC).", "optB88-vdW single point on a slab in our DFT code, with a search for lower electronic states, 2 runs (99 to 100 atoms): 35 to 40 s each on 16 vCPUs (AMD EPYC).", "RPBE single point on a slab in our DFT code, with a search for lower electronic states, 2 runs (99 to 100 atoms): 29 to 32 s each on 16 vCPUs (AMD EPYC).", "rev-vdW-DF2 force constants of an adsorbate by finite differences in our DFT code (100 atoms): 97 s on 16 vCPUs (Intel Xeon)."]}